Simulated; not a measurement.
{"formula": "Sr2Ir4GaSi3", "space_group": "P-4m2", "property": "Bader charges", "method": {"name": "r²SCAN, with Bader's analysis of the density", "program": "our DFT code", "known_error": "In our tests on over 100 crystals, our DFT code's and VASP's mean charges of an element differed by 0.01 e in the median, and by about 0.3 e at most, in perchlorates, where our DFT code's match a calculation with all the electrons."}, "notes": ["Sites are numbered by element in the order of the structure's list, and are given only where an element's atoms differ by 0.05 e or more.", "A Bader charge is not an oxidation state: in a salt it's usually smaller, and in an alloy it also counts how the atoms share the space.", "Our own script averages the atoms' charges, and gives any maximum of the density on a bond between two like atoms of a non-metal or metalloid to those atoms.", "Electrons between the atoms, as in an electride, count as an atom's unless the density has a maximum there.", "The values leave out spin–orbit coupling."], "values": {"mean_charges_e": {"Sr": 1.39, "Ir": -1.5, "Ga": 0.58, "Si": 0.88}, "charges_of_unlike_sites_e": {"Ir1": -1.38, "Ir2": -1.39, "Ir3": -1.62, "Si1": 0.74, "Si2": 0.95}, "mean_basin_volumes_Å3": {"Sr": 16.2, "Ir": 24.0, "Ga": 13.0, "Si": 12.3}}, "structure": {"cell": {"a": 4.196, "c": 10.122}, "sites": [["Sr", "2g", 0, 0.5, 0.2504], ["Ir", "1a", 0, 0, 0], ["Ir", "1b", 0.5, 0.5, 0], ["Ir", "2g", 0, 0.5, 0.6319], ["Ga", "1c", 0.5, 0.5, 0.5], ["Si", "1d", 0, 0, 0.5], ["Si", "2g", 0, 0.5, 0.8783]], "relaxed_in": "r²SCAN", "starting_structure": "a calculated one from the Alexandria database"}, "ground_state": {"method": "r²SCAN", "program": "our DFT code", "energy_above_hull_meV_per_atom": 53, "magnetic_order": "none"}, "run_times": {"this_property": ["Our DFT code, r²SCAN single point with Bader charges (10 atoms, 486 k-points): 57 s on 4 vCPUs (AMD EPYC)."]}}